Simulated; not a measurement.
{"formula": "SrRhGa", "space_group": "P4/nmm", "property": "plasma frequency and Fermi velocity", "method": {"name": "r²SCAN", "program": "The DFT code and BoltzTraP2 26.3.1", "known_error": "In our tests on 28 metals, its plasma frequencies missed the measured ones by 13% in the median and were mostly too high, most of all in the magnets Fe and FeSn, at 1.7 and 2.6 times the measured."}, "notes": ["BoltzTraP2 interpolated the bands from 858 irreducible k-points. The sums over the Fermi surface are at 300 K, without spin–orbit coupling. The plasma frequency is Drude's, unscreened. All electrons are taken to have one mean free path λ, which isn't calculated. Correlations that make electrons heavier are left out."], "caution": "Some of these results are doubtful; see the notes after them.", "values": {"plasma_frequency_eV": 1.27, "rms_fermi_velocity_1e5_m_per_s": 2.59, "resistivity_times_mean_free_path_1e-16_ohm_m2": 86.7, "lowest_plasma_frequency_eV": 1.27, "highest_plasma_frequency_eV": 1.28, "resistivity_times_mean_free_path_along_best_axis_1e-16_ohm_m2": 85.4, "resistivity_times_mean_free_path_along_worst_axis_1e-16_ohm_m2": 89.3}, "structure": {"origin_choice": 2, "cell": {"a": 4.398, "c": 7.42}, "sites": [["Sr", "2c", 0.25, 0.25, 0.3054], ["Rh", "2a", 0.75, 0.25, 0], ["Ga", "2c", 0.25, 0.25, 0.8369]], "relaxed_in": "r²SCAN", "starting_structure": "a calculated one from the Open Quantum Materials Database"}, "ground_state": {"method": "r²SCAN", "program": "dft", "energy_above_hull_meV_per_atom": 0, "magnetic_order": "none"}, "notes_on_the_results": {"notes": ["The plasma frequency is 1.27 eV in the ab plane and 1.28 along c, with a root mean square of 1.27. On their own k-mesh, these sums have 0.22 states per eV and atom at the Fermi level.", "The resistivity times λ is 85.4 × 10⁻¹⁶ Ω m² in the ab plane and 89.3 along c, with a harmonic mean of 86.7.", "In this method it has few carriers, whose number rests on a slight overlap of the bands, so these figures are only rough."]}, "run_times": {"this_property": ["r²SCAN single point with band energies, 2 runs (6 atoms, 300 k-points): 13 s (bands at 65 k-points) and 16 s (bands at 147 k-points) on 4 vCPUs (AMD EPYC).", "BoltzTraP2, band interpolation and Boltzmann transport, 4 runs (6 atoms, 5 bands): from 4 s (65 irreducible k-points) to 11 s (858 irreducible k-points) on 4 vCPUs (AMD EPYC), summing to 25 s.", "r²SCAN single point with band energies, 5 runs (6 atoms, 300 k-points): from 8 s (bands at 320 k-points) to 10 s (bands at 858 k-points) on 16 vCPUs (AMD EPYC), summing to 47 s.", "Together these used 16 vCPU-minutes."]}}